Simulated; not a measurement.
{"formula": "La5Ga2", "space_group": "Ibam", "property": "optical response and colour of a metal", "method": {"name": "r²SCAN", "program": "dft", "known_error": "In our tests on 21 metals, its reflectance near 633 nm missed the measured one by 4 percentage points in the median, but by 19 to 28 in copper, TiN and AuAl₂, and in an earlier test by 38 in VN."}, "notes": ["The spectrum is that of independent particles, without local fields or spin–orbit coupling. The free electrons' damping isn't calculated, but taken as 0.1 eV. The transitions between bands are smeared by 0.1 eV, and their lifetimes, which would smooth peaks and dips, are left out.", "A reflectance is a flat surface's at normal incidence, and the colour is that of its mirror reflection in daylight. They and ε are means over polarisations. The film is free-standing and has that mean ε, and the sunlight is AM1.5G. The sphere is far smaller than the wavelength, and a value for a range is a mean over photon energy.", "r²SCAN misplaces the f levels of La, so the transitions from or to them are unreliable.", "The lowest plasmon is taken as the first energy at which ε₁ rises through zero with an ε₂ under 2, or under 5 if that zero is sharp. The strongest peak of energy loss can lie far higher. Over 8 eV ε₁ often grazes zero, so the plasmon can be many eV wide, and another zero could have counted. Its energy hasn't been tested against measurement."], "structure": {"cell": {"a": 8.146, "b": 15.286, "c": 6.831}, "sites": [["La", "4a", 0, 0, 0.25], ["La", "8g", 0, 0.2426, 0.25], ["La", "8j", 0.1573, 0.4235, 0], ["Ga", "8j", 0.2349, 0.6248, 0]], "relaxed_in": "r²SCAN", "starting_structure": "a calculated one from the Alexandria database"}, "values": {"unscreened_plasma_energy_of_free_electrons_eV": 2.51, "least_unscreened_plasma_energy_over_polarisations_eV": 2.05, "polarisation_of_plasmon_and_onset": "along c", "lowest_plasmon_eV": 11.21, "interband_onset_eV": null, "reflectance_percent": {"450 nm": 64, "550 nm": 66, "633 nm": 64, "650 nm": 64}, "permittivity_at_633_nm": {"ε1": -8.0, "ε2": 27}, "interband_ε2": {"0.5 eV": 91, "0.75 eV": 56, "1 eV": 46, "1.25 eV": 37, "1.5 eV": 33, "2 eV": 26, "3 eV": 11, "5 eV": 5.2}, "plasmonic_quality_−ε1/ε2_at_633_nm": 0.3, "colour_CIELAB": {"L*": 85, "a*": -1, "b*": 1, "C*": 2}, "sunlight_absorbed_by_an_opaque_piece_percent": 34, "daylight_through_a_10_nm_film_percent": 18, "width_of_hyperbolic_range_eV": 0.0, "absorption_of_a_small_sphere_in_water_um2_per_um3": {"400 to 700 nm": 14, "700 to 1350 nm": 4.2}, "mean_interband_ε2_from_800_to_2500_nm": 49}, "ground_state": {"method": "r²SCAN", "program": "dft", "energy_above_hull_meV_per_atom": 40, "magnetic_order": "none"}, "notes_on_the_results": {"notes": ["The free electrons' plasma energy is 2.51 eV (2.1 along a, 2.1 along b and 3.2 along c). The plasmon is given for light polarised along c, where the crystal conducts best. With the transitions between bands, the lowest plasmon lies at 11.21 eV, where that polarisation's ε₁ rises through zero and ε₂, with the free electrons' part, is 0.62.", "For light polarised along c, the ε₂ of the transitions between bands is already over 1 at 0.3 eV, the lowest energy that is looked at, so no onset is given. A clear window, in which it stays under 1 just above the plasmon, is looked for only where the plasmon lies under 5 eV.", "At 633 nm, depending on the polarisation, it reflects 63% along a, 68% along b and 61% along c, a contrast of 7 points.", "The absorption of a small sphere of it in water has no strong, clear peak between 0.5 and 5 eV, but rises to 103 μm² per μm³ by 5 eV. The sphere's plasmon needs ε₁ near −3.5 and a small ε₂.", "From 0.3 eV, the lowest energy that is looked at, to 1.06 eV, ε₁ is negative for one polarisation and positive for another. But to count as hyperbolic it has to be larger in size than ε₂ in both, and no such range is 0.05 eV wide. Within that stretch it comes nearest at 0.84 eV, where ε is 5.1 + 57i along a, −5.2 + 56i along b and −20 + 41i along c."]}, "run_times": {"this_property": ["r²SCAN single point with independent-particle optics (14 atoms, 147 k-points, 319 bands, k·p interpolation between the k-points): 5.0 min on 4 vCPUs (AMD EPYC)."]}}